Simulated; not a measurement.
{"formula": "NaAlI4", "space_group": "Pnma", "property": "surface energy and band edges", "of": {"face": "(0 1 0)", "termination": "half a plane of I, with NaAlI2 at 2.03 Å beneath it as cut"}, "method": {"name": "r²SCAN+rVV10 on a slab, with HSE06 for the band edges that are marked so", "program": "dft", "known_error": "In our tests on ten faces, ionisation energies were on average 0.4 eV off in HSE06 and 0.8 in r²SCAN, and up to 1.1 and 1.7 too low (MgO), and seven faces' affinities 0.3 and 0.4 eV off on average, and up to 0.9 and 1.2; the surface energy is untested."}, "notes": ["The cut leaves half of one plane on each side, and a face that ends in a whole plane can have very different values.", "The cut breaks 3.4 Na–I (3.30 Å) bonds per nm², for the two new faces together.", "The slab is bare and stoichiometric. A learned potential (PET-OMat) chose its cut and starting positions, from which r²SCAN+rVV10 relaxed it, with its middle held. A reconstruction may have been missed.", "The remaining notes are on the crystal's structure and ground state.", "The gap of a halide in r²SCAN+rVV10 is typically 25 to 35% too narrow, by our tests.", "With spin–orbit coupling a gap in r²SCAN+rVV10 is usually too narrow, so it needn't be nearer the real one than the gap without."], "caution": "The crystal's structure or ground state is in some doubt; see the notes after the results.", "values": {"surface_energy_J_per_m2": 0.12, "ionisation_energy_eV": 6.85, "electron_affinity_eV": 2.89, "ionisation_energy_hse06_eV": 7.24, "electron_affinity_hse06_eV": 2.75, "gap_at_face_eV": 3.95, "tensile_surface_stress_averaged_over_directions_N_per_m": 0.0, "outer_atoms_move_out_from_slab_middle_A": {"I": -0.2}}, "structure": {"cell": {"a": 14.714, "b": 8.063, "c": 8.014}, "sites": [["Na", "4c", 0.1523, 0.25, 0.0532], ["Al", "4c", 0.3986, 0.25, 0.3026], ["I", "4c", 0.0367, 0.25, 0.3855], ["I", "4c", 0.4483, 0.25, 0.6075], ["I", "8d", 0.2023, 0.4987, 0.7399]], "relaxed_in": "r²SCAN+rVV10", "starting_structure": "a measured one from the Crystallography Open Database", "slab": {"atoms": 72, "thickness_A": 24.2, "surface_cell": {"a": 8.01, "b": 14.71, "gamma": 90.0}}}, "ground_state": {"method": "r²SCAN+rVV10", "program": "dft", "energy_above_hull_meV_per_atom": 0, "magnetic_order": "none"}, "notes_on_the_results": {"notes": ["The values leave out spin–orbit coupling, which takes the crystal's gap from 3.95 to 3.79 eV, and can move both band edges.", "The remaining notes are on the crystal's structure and ground state.", "The ground state's band edges weren't searched for again with spin–orbit coupling, so its gap with that may be too wide."]}, "run_times": {"this_property": ["The learned potential PET-OMat, first guess at the structure, which DFT may not use (24 atoms): 13 s on 4 vCPUs (AMD EPYC).", "The learned potential PET-OMat, screening and relaxations of candidate slabs, 3 runs (at most 128 atoms): from 90 s (1 face) to 12 min (13 faces) on 16 vCPUs (AMD EPYC), summing to 17 min.", "r²SCAN+rVV10 relaxation in a fixed cell, 3 runs (4 k-points, cell with vacuum): from 5 s (48 atoms, 5 steps) to 6 s (72 atoms, 5 steps) on one H100 GPU, summing to 17 s.", "r²SCAN+rVV10 relaxation in a fixed cell, 2 runs (4 k-points, cell with vacuum): 60 s (48 atoms, 5 steps) and 1.9 min (72 atoms, 9 steps) on 16 vCPUs (Intel Xeon).", "r²SCAN+rVV10 relaxation in a fixed cell (24 atoms, 4 k-points, cell with vacuum, 5 steps): 1.9 min on 4 vCPUs (Intel Xeon Platinum 8124M).", "r²SCAN+rVV10 single point, 7 runs: from 26 s (24 atoms, 20 k-points) to 77 s (48 atoms, 4 k-points, cell with vacuum) on 4 vCPUs, summing to 5.3 min.", "r²SCAN+rVV10 single point (72 atoms, 4 k-points, cell with vacuum): 4 s on one H100 GPU.", "r²SCAN+rVV10 single point, 4 runs (cell with vacuum): from 16 s (48 atoms, 2 k-points) to 59 s (48 atoms, 9 k-points) on 16 vCPUs, summing to 2.0 min.", "r²SCAN+rVV10 single point with band energies, 3 runs (cell with vacuum): from 60 s (48 atoms, 9 k-points, bands at 16 k-points) to 5.3 min (72 atoms, 4 k-points, bands at 12 k-points) on 16 vCPUs, summing to 9.7 min.", "r²SCAN+rVV10 single point with band energies (24 atoms, 8 k-points, bands at 1 k-point): 21 s on 4 vCPUs (Intel Xeon Platinum 8488C).", "HSE06 single point with band energies (24 atoms, 8 k-points, bands at 1 k-point): 31 s on 32 vCPUs (Intel Xeon).", "HSE06 single point, 3 runs (cell with vacuum): from 38 s (24 atoms, 4 k-points) to 4.4 min (48 atoms, 2 k-points) on 16 vCPUs, summing to 7.3 min.", "Together these used 11 vCPU-hours and 21 s of an H100.", "These runs were for 3 cuts of its faces together."]}}